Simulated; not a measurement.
{"material": "amorphous ZrO₂", "defect": "Ta in place of Zr", "method": "These results are calculated by density functional theory, in the hybrid HSE06 unless a key names another functional. The film is modelled by 6 periodic cells, with no surface, which were chosen from 12 for a low energy and a wide gap. First the learned potential PET-MAD-S 1.6 quenched them from the melt at about 70 K/ps, with springs to keep hot anions from pairing. r²SCAN then aged each by keeping whichever of over 100 local disturbances lowered it, and r²SCAN+rVV10 relaxed it to zero stress. Plain r²SCAN then relaxed its atoms once more. Each site is a random Zr atom of a cell. The film only relaxes about the defect, and isn't melted or annealed with it, so an impurity that was there during growth may be bonded otherwise. Our plane-wave PAW DFT code relaxed each charge at fixed volume and spin, first in r²SCAN (500 eV) from distorted starts and from the neighbouring charges' structures, and then in HSE06 (450 eV) from the best of those, at Γ. Spin–orbit coupling and zero-point motion are left out. Charged cells have Kumagai and Oba's correction, and vertical levels that of Gake et al., both in our own code, with the film's dielectric constants from perturbation theory in r²SCAN, at Γ in one to three of its cells.", "known_error": "In our tests, mostly on vacancies, H and main-group guests in oxides and nitrides, a site's thermodynamic level in HSE06 moved by 0.05 eV in VASP at the same structures (root mean square), by 0.2 in a cell four times as large, and by 0.2 with 60% more starts, which moved a mean of six sites by 0.1. Most hardly moved, and a few by 1 eV or more. Those starts moved HSE06's vertical levels by 0.4 eV, and formation energies in both HSE06 and r²SCAN by 0.2, apart from two sites in Si₃N₄. Where we compared them, HSE06's gaps of such cells lay from about 1.5 eV under measured ones (SiO₂ and AlN) to about 1 over (Nb₂O₅), so whether a level near an edge is in a real film's gap isn't settled.", "check_against_measurements": "In HSE06, eleven vertical levels in amorphous oxides were 0.9 eV from measured absorption, photoemission and detrapping energies (root mean square), which misses our bar of 0.6, though an absorption also has the attraction that these leave out. The error in a change was 1.2 eV, against 2.1 for predicting none. HSE06's thermodynamic levels in two silicate glasses failed against redox potentials in melts: under 80% of pairs were in order, and changes were worse than predicting none. A melt compensates each charge and these cells don't, and the errors follow the defect's charge, by about 1 eV for each unit.", "definitions": "A level is the Fermi level at which two relaxed charges are equal in energy, whatever barrier lies between them. A vertical level keeps the atoms of its first charge, and has no attraction between electron and hole. Each method's edges are its own highest filled and lowest empty levels of the same cell with nothing added. They can be tail states, and they and the film's own traps can lie on the miscoordinated atoms that a fast quench leaves. U is the level at which a charge gains an electron less that at which it loses one. It is given only at sites where every carrier is on or beside the defect, and the spin on the Ta changes in both steps with no bond between anions made or broken, so its mean needn't be the difference of the mean levels. A carrier counts as spread if under about half of it lies in a sphere of 15 atoms' volume. So small a cell can't hold a shallow, hydrogen-like state. A state with no unpaired electron is spin-restricted. Each method has its own state of each charge, which is the lowest that it found, except that one with a spread carrier has to be 0.7 eV lower to count, and one with a carrier trapped elsewhere 0.5 eV. Charges that weren't tried can be lower, as the film itself can trap further carriers. A bond is any contact within 0.45 Å of the covalent radii's sum that no third atom bridges at over 80°. Formation energies have the Fermi level at the method's own valence edge, and exchange atoms with bcc Ta and ω-Zr. They leave out what the glass itself gained, where undoing the defect shows a gain. If the Ta held all the change, its formal valence would be the charge plus 4. An atom's spin or share is that in its Voronoi cell.", "charges_tried": ["+1", "0", "−1"], "site": "2 of 6", "place_angstrom": [5.48, 7.71, 4.08], "bonds_of_the_Zr_that_was_there_in_r2scan": "O at 2.10, O at 2.10, O at 2.13, O at 2.15, O at 2.22, O at 2.25, O at 2.37 Å", "the_host_cells_atoms_by_number_of_bonds_in_r2scan": {"O": {"2": 3, "3": 43, "4": 26}, "Zr": {"5": 1, "6": 15, "7": 16, "8": 4}}, "structure_before_relaxing_made_from_the_r2scan_host": {"lattice_angstrom": [[10.861, 0.151, -0.11], [0.15, 10.76, 0.045], [-0.113, 0.045, 11.464]], "positions_angstrom": {"O1": [0.73, 4.31, 7.29], "O2": [6.19, 6.11, 2.67], "O3": [8.78, 1.59, 7.95], "O4": [4.35, 8.71, 2.46], "O5": [4.2, 3.57, 3.59], "O6": [9.13, 3.8, 9.23], "O7": [7.6, 9.47, 9.8], "O8": [1.07, 7.69, 3.89], "O9": [5.86, 8.81, 6.15], "O10": [7.68, 1.45, 10.52], "O11": [7.83, 4.8, 4.19], "O12": [6.76, 4.52, 10.33], "O13": [4.13, 9.44, 11.27], "O14": [4.54, 1.29, 11.32], "O15": [1.92, 7.58, 10.97], "O16": [0.41, 2.26, 9.18], "O17": [2.06, 2.89, 0.31], "O18": [6.11, 3.83, 1.19], "O19": [1.89, 5.22, 5.14], "O20": [6.24, 3.5, 5.52], "O21": [0.19, 0.56, 0.43], "O22": [4.6, 7.07, 7.99], "O23": [7.41, 7.14, 4.8], "O24": [0.77, 10.2, 3.79], "O25": [3.66, 10.44, 4.67], "O26": [0.07, 10.2, 6.84], "O27": [3.08, 10.4, 7.68], "O28": [3.69, 4.33, 6.91], "O29": [3.76, 1.9, 5.94], "O30": [10.2, -0.07, 9.42], "O31": [2.92, 2.02, 8.66], "O32": [1.68, 2.32, 4.25], "O33": [6.6, 6.89, 9.81], "O34": [0.8, 1.76, 6.66], "O35": [5.22, 6.02, 5.3], "O36": [10.17, 5.62, 4.28], "O37": [10.24, 1.79, 2.98], "O38": [8.07, 9.63, 7.39], "O39": [2.84, 6.3, 2.16], "O40": [9.06, 10.29, 1.9], "O41": [8.75, 6.04, 10.92], "O42": [6.71, 9.46, 3.83], "O43": [2.85, 5.44, 9.22], "O44": [2.15, 10.86, 10.16], "O45": [7.63, 2.49, 3.04], "O46": [9.8, 7.99, 6.16], "O47": [0.65, 5.04, 10.47], "O48": [8.58, 4.92, 1.79], "O49": [0.96, 8.74, 9.03], "O50": [7.55, 6.92, 7.42], "O51": [1.6, 6.89, 7.17], "O52": [6.26, 4.65, 7.89], "O53": [5.37, 1.07, 2.92], "O54": [9.03, 4.99, 6.86], "O55": [10.57, 6.73, 1.85], "O56": [10.1, 6.87, 8.51], "O57": [10.09, 3.06, 0.39], "O58": [6.09, 0.96, 6.67], "O59": [9.24, 8.35, 3.64], "O60": [0.41, 4.04, 2.4], "O61": [6.71, 10.44, 1.16], "O62": [7.72, 7.58, 1.28], "O63": [10.16, 8.82, 0.2], "O64": [8.83, 10.87, 4.72], "O65": [4.8, 6.33, 11.43], "O66": [9.67, 2.81, 5.3], "O67": [4.3, 3.73, 10.22], "O68": [3.55, 7.81, 4.91], "O69": [1.77, 8.99, 1.58], "O70": [2.76, 0.76, 2.15], "O71": [5.67, 1.89, 8.96], "O72": [5.43, 10.08, 8.53], "Zr73": [6.92, 5.76, 0.53], "Zr74": [2.1, 3.29, 6.04], "Zr75": [3.45, 6.35, 6.39], "Zr76": [9.7, 1.86, 10.3], "Zr77": [2.2, 3.52, 9.95], "Zr78": [5.98, 2.73, 10.94], "Zr79": [10.01, 8.99, 7.95], "Zr80": [4.66, 10.47, 6.44], "Zr81": [8.51, 6.56, 3.11], "Zr82": [-0.11, 6.03, 6.3], "Zr83": [7.44, 0.43, 2.96], "Zr84": [0.94, 1.93, 1.68], "Zr85": [8.24, 5.58, 8.99], "Zr86": [4.92, 5.52, 9.45], "Zr87": [8.14, 9.26, 0.3], "Zr88": [8.09, 9.03, 5.37], "Zr89": [9.41, 3.56, 3.41], "Zr90": [4.7, 10.61, 1.38], "Zr91": [6.38, 8.25, 8.31], "Zr92": [7.22, 0.53, 8.55], "Zr93": [1.25, 6.65, 9.27], "Zr94": [5.25, 2.88, 7.09], "Zr95": [7.05, 5.39, 6.02], "Zr96": [2.51, 9.1, 3.61], "Zr97": [10.63, 8.91, 2.32], "Zr98": [10.33, 5.08, 0.46], "Zr99": [10.6, 0.93, 4.9], "Zr100": [3.9, 0.38, 9.58], "Zr101": [9.94, 3.18, 7.4], "Zr102": [0.9, 9.53, 11.03], "Zr103": [3.56, 7.54, 0.77], "Zr104": [1.12, 0.43, 8.23], "Zr105": [6.09, 3.96, 3.24], "Zr106": [1.28, 5.77, 3.23], "Zr107": [3.61, 1.68, 3.81], "Ta108": [5.48, 7.71, 4.08]}}, "gap_in_hse06_ev": 5.35, "gap_in_r2scan_ev": 4.2, "levels": [{"charges": "+1/0", "above_valence_edge_in_hse06_ev": 4.52, "below_conduction_edge_in_hse06_ev": 0.83, "above_valence_edge_in_r2scan_ev": 3.77}, {"charges": "0/−1", "above_valence_edge_in_hse06_ev": 4.52, "below_conduction_edge_in_hse06_ev": 0.83, "above_valence_edge_in_r2scan_ev": 3.76}], "vertical_levels": [{"from_charge": "0", "to_charge": "+1", "above_valence_edge_in_hse06_ev": 3.47, "below_conduction_edge_in_hse06_ev": 1.88}, {"from_charge": "−1", "to_charge": "0", "above_valence_edge_in_hse06_ev": 3.54, "below_conduction_edge_in_hse06_ev": 1.81}], "u_by_charge_in_hse06_ev": {"0": 0.0}, "states_in_hse06": [{"charge": "+1", "unpaired_electrons": 0, "lowest_of_the_charges_tried_at_fermi_levels": "below 4.52 eV", "formation_energy_in_r2scan_ev": -0.31, "correction_included_in_hse06_ev": 0.07, "bonds_of_the_added_Ta": "O at 1.87, O at 2.02, O at 2.03, O at 2.04, O at 2.09, O at 2.20, O at 2.37 Å", "unpaired_electrons_tried_in_either_method": [0], "starts": {"HSE06": 1, "r²SCAN": 6}, "largest_force_ev_per_angstrom": 0.014, "relaxed_positions_of_atoms_that_moved_over_0.15_angstrom": {"O2": [6.07, 6.57, 2.7], "O11": [7.66, 4.75, 4.02], "O45": [7.8, 2.32, 2.99], "O53": [5.46, 1.26, 2.97], "Zr105": [6.12, 3.49, 3.24]}}, {"charge": "0", "unpaired_electrons": 1, "carriers": "on or beside the defect", "lowest_of_the_charges_tried_at_fermi_levels": "above 4.52 eV and below 4.52 eV", "formation_energy_in_r2scan_ev": 3.46, "bonds_of_the_added_Ta": "O at 2.05, O at 2.06, O at 2.06, O at 2.09, O at 2.18, O at 2.25, O at 2.42 Å", "atoms_with_most_spin": [{"atom": "Ta108", "spin": 0.69}], "unpaired_electrons_tried_in_either_method": [1], "starts": {"HSE06": 2, "r²SCAN": 10}, "largest_force_ev_per_angstrom": 0.008, "relaxed_positions_of_atoms_that_moved_over_0.15_angstrom": {"O32": [1.77, 2.46, 4.22]}}, {"charge": "−1", "unpaired_electrons": 0, "carriers": "on or beside the defect", "lowest_of_the_charges_tried_at_fermi_levels": "above 4.52 eV", "formation_energy_in_r2scan_ev": 7.22, "correction_included_in_hse06_ev": 0.07, "bonds_of_the_added_Ta": "O at 2.01, O at 2.04, O at 2.04, O at 2.06, O at 2.10, O at 2.19 Å", "other_minima": [{"uncorrected_energy_over_this_in_hse06_ev": 0.24, "unpaired_electrons": 2}], "unpaired_electrons_tried_in_either_method": [0, 2], "starts": {"HSE06": 2, "r²SCAN": 11}, "largest_force_ev_per_angstrom": 0.021, "relaxed_positions_of_atoms_that_moved_over_0.15_angstrom": {"O2": [6.36, 5.88, 2.47], "O4": [4.33, 8.75, 2.78], "O5": [4.32, 3.6, 3.4], "O9": [6.02, 8.8, 6.32], "O13": [4.2, 9.22, 11.59], "O14": [4.59, 1.16, 11.19], "O18": [6.25, 3.66, 1.09], "O19": [1.9, 5.31, 5.27], "O20": [6.21, 3.64, 5.41], "O23": [7.29, 7.23, 4.73], "O25": [3.22, 10.71, 4.72], "O29": [3.85, 1.99, 5.86], "O31": [2.84, 2.14, 8.45], "O32": [1.8, 2.68, 4.29], "O35": [5.15, 6.3, 5.4], "O37": [10.4, 1.85, 3.03], "O42": [6.7, 9.56, 3.95], "O68": [3.43, 8.04, 5.22], "O70": [2.75, 0.92, 2.07], "Zr80": [4.66, 10.45, 6.26], "Zr100": [3.91, 0.59, 9.28], "Zr105": [6.21, 3.93, 3.14], "Zr107": [3.57, 1.81, 3.75], "Ta108": [5.33, 8.19, 4.49]}}]}